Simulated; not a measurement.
{"step": "cyclo[CH2CH2CH2CH2CH2]* → cyclo[CH2CH2CH2CH2CH]* + H*", "face": "ε-TaN(10-11)", "about": "Part of a network of reactions for the thermal atomic layer deposition of TaN on itself. The slab was cut from the crystal at rev-vdW-DF2's lattice (a = 5.210, c = 2.913 Å), and is 9.2 Å thick, with its lowest 58% of atoms held and N outermost. In rev-vdW-DF2 it had the lowest surface energy of 12 endings with the film's own formula, of 4 low-index faces that aren't polar, each in its smallest cell. In rev-vdW-DF2's tests of this slab with Cl, CO and an adatom, a finer k-mesh than the energies' moved an energy of adsorption by up to 0.02 eV (0.7%), a wider cell (where the site was the same) by 0.006 eV (0.3%), and more held layers by 0.03 eV (1.1%), where the percentages are of those energies' mean size. Vibrations are taken on a rigid slab, so by the reduced mass the stretch of a bond to one of its N, other than H's, can be a quarter or more too low. The film is taken to be this form of the crystal, though it may grow in another, or be amorphous.", "method": "Plane-wave PAW DFT in our DFT code. rev-vdW-DF2 made the structures and vibrations, from starts that learned potentials proposed, and r²SCAN+rVV10, optB88-vdW and RPBE are single points on those structures. optB88-vdW is close kin to rev-vdW-DF2, so their agreement shows little, and RPBE has no dispersion, so it binds large fragments too weakly. A star marks what is adsorbed. Each fragment is alone in its cell on a clean face, where a film that grows is crowded and rough. Energies are electronic, with no zero-point energy unless they say so. The slab is Ta48N48, with its lowest 56 atoms held, in a cell of 1.12 nm² by 27.5 Å, with a dipole correction. Its k-mesh is 2×2 shifted for structures and 3×3 shifted for energies, which are extrapolated from a Gaussian smearing of 0.2 eV. Each energy had a search for lower electronic states. rev-vdW-DF2's also tested for a magnet, and the other methods have spin only where it found one. Wavenumbers are with the slab held still, so by the reduced mass the stretch of a bond to one of its atoms is too low, by up to about half where that atom is much the lighter. Reactants and products are each at their lowest found, and apart, from runs that aren't among those timed here. Free molecules and solids were relaxed in rev-vdW-DF2 too, in cells and meshes of their own, and each method has one cutoff for them and the slab. Atoms count as bonded within 1.22 times the sum of their covalent radii plus 0.1 Å, and hollows of different stacking aren't told apart.", "search": "The learned potential PET-MAD began 18 scans and 40 guesses with the bonds half made, and refined the lowest, which it also tried at 24 other places. Another learned potential climbed from 32 copies of the lowest tops. DFT tried 4 of the lowest paths, and a lower one may exist. Moves between sites and conformers are taken to be faster than the step. One calculator jumped between all these structures, which is the likely cause of any warning on its trajectory's energy.", "known_errors": ["Against 15 barriers of small molecules on Ru, Rh, Ir and NiAl, derived from measurements (three are those of functionals that match molecular beams, one of them RPBE), the mean absolute error was 0.41 eV (46% of the mean size) in rev-vdW-DF2, 0.50 (55%) in r²SCAN+rVV10, 0.35 (39%) in optB88-vdW and 0.16 (18%) in RPBE. On average rev-vdW-DF2 put the 7 from the gas 0.56 eV (77%) too low, the 5 splittings on the surface 0.29 eV (31%) too low and the 3 recombinations 0.28 eV (22%) too high. In rev-vdW-DF2, 29 differences between them of over 0.2 eV (0.87 on average) were 58% off, and 86% had the right sign. So rev-vdW-DF2 missed our pass mark (0.2 eV and 25%, with differences under 50% off and 85% right in sign). RPBE met it. Trends between faces are barely tested. No measured case had a halogen, a precursor or a large ligand, or was on Mo or a silicide.", "A random 162 steps were searched again on PET-MAD alone, about three times as hard and from another seed. In rev-vdW-DF2 its top was over 0.1 eV lower (about 14% of a typical barrier) in 24, and that much higher in 11. Only 10 of the lower ones were converged saddles that lead to the products, and those were at most 0.5 eV lower.", "As a test of the program alone, VASP made r²SCAN+rVV10 single points on the same structures for 1099 steps of smaller fragments without spin. Its barriers differed from our DFT code's by a mean 0.004 eV (0.6% of their mean size), and by at most 0.03."], "outcome": "The top is a saddle that was converged on DFT's forces, with a negative curvature along its mode. DFT relaxations from its two sides gave the structures before and after it. Those could stop at 0.05 eV/Å, so either may be a shelf and no true minimum.", "top_above_the_reactants_eV": {"rev-vdW-DF2": 0.31, "r²SCAN+rVV10": 0.3, "optB88-vdW": 0.38, "RPBE": 0.57, "range": "0.27 eV, 69% of their mean size (0.08 eV without RPBE)"}, "top_above_the_free_molecule_eV": {"rev-vdW-DF2": -0.47, "r²SCAN+rVV10": -0.62, "optB88-vdW": -0.49, "RPBE": 0.62, "range": "1.24 eV, 225% of their mean size (0.15 eV without RPBE)", "signs": "differ, but only by RPBE's"}, "reaction_energy_eV": {"rev-vdW-DF2": -1.06, "r²SCAN+rVV10": -1.17, "optB88-vdW": -1.0, "RPBE": -0.56, "range": "0.61 eV, 64% of their mean size (0.17 eV without RPBE)", "signs": "agree"}, "rates": {"about": "By transition-state theory, at kT/h over the highest in free energy of the top and the two sides, with no tunnelling, diffusion or count of equivalent paths. Where two fragments meet, a constant is per site, and is to be multiplied by both coverages. The adsorbate's atoms vibrate harmonically on a rigid slab, with imaginary modes and those under 50 cm⁻¹ raised to that, which understates the entropy of what is loosely bound.", "°C": [200, 300, 400], "forward": {"rev-vdW-DF2_zero_point_change_to_the_top_eV": -0.14, "rev-vdW-DF2_prefactor_over_the_top_at_300_°C_per_s": "8.1e+11", "log10_rate_constant_per_s": {"rev-vdW-DF2": [10.1, 10.4, 10.7], "r²SCAN+rVV10": [10.2, 10.5, 10.7], "optB88-vdW": [9.4, 9.8, 10.2], "RPBE": [7.3, 8.2, 8.7], "range": [2.9, 2.3, 2.0], "range_without_RPBE": [0.8, 0.7, 0.5]}}, "backward": {"rev-vdW-DF2_zero_point_change_to_the_top_eV": -0.03, "rev-vdW-DF2_prefactor_over_the_top_at_300_°C_per_s": "2.3e+13", "log10_rate_constant_per_s": {"rev-vdW-DF2": [-1.0, 1.6, 3.4], "r²SCAN+rVV10": [-2.1, 0.7, 2.6], "optB88-vdW": [-1.0, 1.5, 3.3], "RPBE": [1.6, 3.7, 5.2], "range": [3.7, 3.0, 2.6], "range_without_RPBE": [1.1, 0.9, 0.8]}}, "from_the_gas": {"about": "Of an ideal gas that is trapped at every collision, and then either leaves or takes this step, on 15 sites a nm².", "collisions_per_site_and_s_at_10_Pa": [9600.0, 8800.0, 8100.0], "log10_chance_per_collision": {"rev-vdW-DF2": [0.0, -0.1, -0.4], "r²SCAN+rVV10": [0.0, 0.0, 0.0], "optB88-vdW": [0.0, -0.1, -0.3], "RPBE": [-10.2, -9.1, -8.3], "range": [10.2, 9.1, 8.3], "range_without_RPBE": [0.0, 0.1, 0.4]}}}, "in_rev-vdW-DF2": {"apart": {"cyclo[CH2CH2CH2CH2CH2]*": "C to 1 Ta; H to 1 Ta", "cyclo[CH2CH2CH2CH2CH]*": "C to 2 Ta; C to 1 Ta; H to 1 Ta", "H*": "H to 2 Ta"}, "along_the_path": {"before": {"eV_against_the_top_on_the_structures_mesh": -0.18, "parting_C13–H14_Å": 1.16, "bonded": "H to 1 Ta (×2); C to 1 Ta"}, "top": {"eV_against_the_top_on_the_structures_mesh": 0.0, "parting_C13–H14_Å": 1.45, "bonded": "C to 1 Ta (×2); H to 1 Ta (×2)"}, "after": {"eV_against_the_top_on_the_structures_mesh": -0.92, "parting_C13–H14_Å": 2.48, "bonded": "C to 1 Ta (×2); H to 1 Ta; H to 2 Ta"}}, "at_the_top": {"bonds_to_the_slab_Å": {"C1–Ta(s)": [2.6], "H2–Ta(s)": [2.1], "C13–Ta(s)": [2.41], "H14–Ta(s)": [1.87]}, "own_bonds_Å": {"C1–H2": 1.15, "C1–C4": 1.54, "C4–C7": 1.54, "C7–C10": 1.53, "C1–C13": 1.53, "C10–C13": 1.54}, "bader_charge_e": -0.36, "bader_charges_e": {"C1": -0.05, "C4": 0.04, "C7": 0.04, "C10": 0.04, "C13": -0.24}, "work_function_eV": {"clean": 4.28, "with_it": 3.68}, "d_band_centre_of_the_bonded_atoms_when_clean_eV": 0.78, "largest_move_of_a_slab_atom_Å": 0.1, "wavenumbers_cm-1": "960i 54 56 76 139 193 263 312 375 556 635 760 819 853 872 888 903 937 1001 1019 1044 1059 1139 1151 1174 1213 1238 1253 1277 1299 1301 1429 1436 1447 1502 1738 2375 2922 2947 2952 2960 2972 2973 2996 3007", "structure_Å": "C1 0.00 0.00 2.00; H2 0.18 0.75 1.15; H3 -1.03 0.27 2.29; C4 1.06 0.28 3.09; H5 0.56 0.41 4.05; H6 1.64 1.19 2.88; C7 1.94 -0.98 3.12; H8 2.44 -1.13 4.09; H9 2.73 -0.91 2.35; C10 0.97 -2.11 2.77; H11 1.48 -3.04 2.44; H12 0.34 -2.36 3.64; C13 0.09 -1.49 1.67; H14 0.97 -2.00 0.63; H15 -0.89 -1.98 1.56; Ta(s) 0.63 -0.53 -0.47"}}, "notes": ["No barrier was sought between the gas and its adsorbed state."], "run_times": ["a search for a fragment's poses with the learned potential PET-MAD (111 atoms): 970 s on 16 vCPUs (AMD EPYC).", "a search for a step's saddles with the learned potential PET-MAD (111 atoms): 741 s on 16 vCPUs (AMD EPYC).", "rev-vdW-DF2 search for a saddle and its ends in our DFT code, with the learned potential PET-MAD choosing the steps, 2 runs (111 atoms): 834 to 1,603 s each on 16 vCPUs (Intel Xeon).", "rev-vdW-DF2 relaxation of a slab in our DFT code (96 atoms): 72 s on 16 vCPUs (AMD EPYC).", "rev-vdW-DF2 single point on a slab in our DFT code, with a search for lower electronic states, 2 runs (96 atoms): 88 to 674 s each on 16 vCPUs (AMD EPYC, Intel Xeon).", "r²SCAN+rVV10 single point on a slab in our DFT code, with a search for lower electronic states, 2 runs (96 to 111 atoms): 280 to 449 s each on 16 vCPUs (AMD EPYC).", "optB88-vdW single point on a slab in our DFT code, with a search for lower electronic states, 2 runs (96 to 111 atoms): 127 to 257 s each on 16 vCPUs (Intel Xeon).", "RPBE single point on a slab in our DFT code, with a search for lower electronic states, 2 runs (96 to 111 atoms): 103 to 156 s each on 16 vCPUs (Intel Xeon).", "searches for saddles and their ends with a learned potential, and not DFT (111 atoms): 37 s on one shared H100.", "a run of our DFT code that needed more memory (111 atoms): 1,019 s on 16 vCPUs (Intel Xeon).", "rev-vdW-DF2 single point on a slab in our DFT code, with a search for lower electronic states (111 atoms): 466 s on 32 vCPUs (AMD EPYC).", "rev-vdW-DF2 force constants of an adsorbate by finite differences in our DFT code, 3 runs (111 atoms): 738 to 2,292 s each on 16 vCPUs (AMD EPYC, Intel Xeon)."]}